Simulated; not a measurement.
{"formula": "C9H10AgClN6O4", "space_group": "P-1", "property": "electric field gradients and quadrupole couplings", "method": {"name": "r²SCAN+rVV10", "program": "dft", "known_error": "In our tests on 74 crystals, 83 quadrupole couplings of various elements lay typically 10% from the measured ones, and within 25% four times in five, though small ones can be far off."}, "notes": ["The gradients are for atoms at rest. Vzz is the tensor's principal value of largest size. A coupling is the size of eQVzz/h, for the isotope's tabulated quadrupole moment Q (Stone, IAEA, INDC(NDS)-0833, 2021). A site's number counts its element's sites in the structure's order.", "Our tests had no ²H, and no ¹⁴N in a molecule. Where water or a CH₃, NH₃ or NH₄ group turns, a measured coupling is an average, and can be far smaller.", "The remaining notes are on the crystal's structure and ground state.", "r²SCAN+rVV10 puts Cu's and Ag's filled d levels too high, so such a compound's gap is typically 0.6 to 1.1 eV too narrow, and can close."], "caution": "Some of these results are doubtful; see the notes after them.", "values": {"sites": {"Ag": {"Vzz_1e21_V_per_m2": -14.4, "asymmetry": 0.05}, "C1": {"Vzz_1e21_V_per_m2": -2.82, "asymmetry": 0.75}, "C2": {"Vzz_1e21_V_per_m2": -4.16, "asymmetry": 0.0}, "C3": {"Vzz_1e21_V_per_m2": 2.17, "asymmetry": 0.11}, "C4": {"Vzz_1e21_V_per_m2": 2.22, "asymmetry": 0.11}, "C5": {"Vzz_1e21_V_per_m2": -1.58, "asymmetry": 0.12}, "C6": {"Vzz_1e21_V_per_m2": 2.5, "asymmetry": 0.33}, "C7": {"Vzz_1e21_V_per_m2": -4.14, "asymmetry": 0.01}, "C8": {"Vzz_1e21_V_per_m2": -4.02, "asymmetry": 0.57}, "C9": {"Vzz_1e21_V_per_m2": 3.71, "asymmetry": 0.75}, "O1": {"Vzz_1e21_V_per_m2": 19.5, "asymmetry": 0.01, "isotope": "17O", "quadrupole_coupling_size_MHz": 12.1, "highest_NQR_line_MHz": 3.63}, "O2": {"Vzz_1e21_V_per_m2": 19.6, "asymmetry": 0.02, "isotope": "17O", "quadrupole_coupling_size_MHz": 12.1, "highest_NQR_line_MHz": 3.64}, "O3": {"Vzz_1e21_V_per_m2": 19.5, "asymmetry": 0.02, "isotope": "17O", "quadrupole_coupling_size_MHz": 12.1, "highest_NQR_line_MHz": 3.63}, "O4": {"Vzz_1e21_V_per_m2": 19.5, "asymmetry": 0.02, "isotope": "17O", "quadrupole_coupling_size_MHz": 12.0, "highest_NQR_line_MHz": 3.61}, "N1": {"Vzz_1e21_V_per_m2": -6.92, "asymmetry": 0.06, "isotope": "14N", "quadrupole_coupling_size_MHz": 3.42, "highest_NQR_line_MHz": 2.62}, "N2": {"Vzz_1e21_V_per_m2": -4.26, "asymmetry": 0.92, "isotope": "14N", "quadrupole_coupling_size_MHz": 2.11, "highest_NQR_line_MHz": 2.06}, "N3": {"Vzz_1e21_V_per_m2": 8.97, "asymmetry": 0.89, "isotope": "14N", "quadrupole_coupling_size_MHz": 4.44, "highest_NQR_line_MHz": 4.31}, "N4": {"Vzz_1e21_V_per_m2": -6.03, "asymmetry": 0.21, "isotope": "14N", "quadrupole_coupling_size_MHz": 2.98, "highest_NQR_line_MHz": 2.39}, "N5": {"Vzz_1e21_V_per_m2": -4.19, "asymmetry": 0.87, "isotope": "14N", "quadrupole_coupling_size_MHz": 2.07, "highest_NQR_line_MHz": 2.0}, "N6": {"Vzz_1e21_V_per_m2": -6.59, "asymmetry": 0.04, "isotope": "14N", "quadrupole_coupling_size_MHz": 3.26, "highest_NQR_line_MHz": 2.47}, "H1": {"Vzz_1e21_V_per_m2": 2.78, "asymmetry": 0.07, "isotope": "2H", "quadrupole_coupling_size_MHz": 0.192, "highest_NQR_line_MHz": 0.148}, "H2": {"Vzz_1e21_V_per_m2": 2.71, "asymmetry": 0.04, "isotope": "2H", "quadrupole_coupling_size_MHz": 0.187, "highest_NQR_line_MHz": 0.142}, "H3": {"Vzz_1e21_V_per_m2": 2.8, "asymmetry": 0.06, "isotope": "2H", "quadrupole_coupling_size_MHz": 0.193, "highest_NQR_line_MHz": 0.148}, "H4": {"Vzz_1e21_V_per_m2": 2.66, "asymmetry": 0.05, "isotope": "2H", "quadrupole_coupling_size_MHz": 0.184, "highest_NQR_line_MHz": 0.14}, "H5": {"Vzz_1e21_V_per_m2": 2.77, "asymmetry": 0.05, "isotope": "2H", "quadrupole_coupling_size_MHz": 0.192, "highest_NQR_line_MHz": 0.146}, "H6": {"Vzz_1e21_V_per_m2": 2.69, "asymmetry": 0.05, "isotope": "2H", "quadrupole_coupling_size_MHz": 0.186, "highest_NQR_line_MHz": 0.142}, "H7": {"Vzz_1e21_V_per_m2": 2.63, "asymmetry": 0.06, "isotope": "2H", "quadrupole_coupling_size_MHz": 0.182, "highest_NQR_line_MHz": 0.139}, "H8": {"Vzz_1e21_V_per_m2": 2.77, "asymmetry": 0.04, "isotope": "2H", "quadrupole_coupling_size_MHz": 0.192, "highest_NQR_line_MHz": 0.146}, "H9": {"Vzz_1e21_V_per_m2": 2.71, "asymmetry": 0.05, "isotope": "2H", "quadrupole_coupling_size_MHz": 0.188, "highest_NQR_line_MHz": 0.143}, "H10": {"Vzz_1e21_V_per_m2": 2.73, "asymmetry": 0.04, "isotope": "2H", "quadrupole_coupling_size_MHz": 0.189, "highest_NQR_line_MHz": 0.143}, "Cl": {"Vzz_1e21_V_per_m2": -0.156, "asymmetry": 0.91, "Vzz_axis": "towards a neighbouring O", "isotope": "35Cl", "quadrupole_coupling_size_MHz": 0.308, "highest_NQR_line_MHz": 0.174}}}, "structure": {"cell": {"a": 6.202, "b": 10.625, "c": 11.341, "alpha": 111.82, "beta": 99.64, "gamma": 91.47}, "sites": [["Ag", "2i", 0.1673, 0.1101, 0.093], ["C", "2i", 0.0606, 0.6351, 0.942], ["C", "2i", 0.1472, 0.1369, 0.394], ["C", "2i", 0.2573, 0.1195, 0.5085], ["C", "2i", 0.2764, 0.5316, 0.6046], ["C", "2i", 0.275, 0.8156, 0.0389], ["C", "2i", 0.3058, 0.1517, 0.8374], ["C", "2i", 0.4105, 0.6364, 0.7157], ["C", "2i", 0.41, 0.2812, 0.8927], ["C", "2i", 0.42, 0.0423, 0.8463], ["O", "2i", 0.0195, 0.3503, 0.7293], ["O", "2i", 0.2316, 0.8321, 0.2927], ["O", "2i", 0.2282, 0.7642, 0.469], ["O", "2i", 0.36, 0.621, 0.2845], ["N", "2i", 0.0623, 0.1526, 0.3024], ["N", "2i", 0.071, 0.7713, 0.973], ["N", "2i", 0.2433, 0.5897, 0.9834], ["N", "2i", 0.3724, 0.9422, 0.0929], ["N", "2i", 0.3804, 0.7056, 0.0454], ["N", "2i", 0.484, 0.2786, 0.1954], ["H", "2i", 0.0849, 0.4329, 0.1125], ["H", "2i", 0.2045, 0.5772, 0.5372], ["H", "2i", 0.1362, 0.1347, 0.7881], ["H", "2i", 0.1485, 0.486, 0.6359], ["H", "2i", 0.1866, 0.0272, 0.5139], ["H", "2i", 0.2426, 0.2079, 0.5942], ["H", "2i", 0.339, 0.3733, 0.8931], ["H", "2i", 0.3781, 0.4521, 0.5591], ["H", "2i", 0.3405, 0.9392, 0.8024], ["H", "2i", 0.4306, 0.1099, 0.5039], ["Cl", "2i", 0.2009, 0.7165, 0.3291]], "relaxed_in": "r²SCAN+rVV10", "starting_structure": "a measured one from the Crystallography Open Database"}, "ground_state": {"method": "r²SCAN+rVV10", "program": "dft", "energy_above_hull_meV_per_atom": 532, "magnetic_order": "none"}, "notes_on_the_results": {"notes": ["By Löwdin's projections, Cl's p orbital along the axis of Vzz holds 1.01 electrons, and the two across it 1.01 each on average. These counts move charge from anions to cations, so they compare only between sites with like neighbours, and to about 0.03 electron. In our tests an imbalance of under 0.2 electron followed the gradient poorly.", "Where the asymmetry is near 1, Vzz's sign and axis say little.", "The remaining notes are on the crystal's structure and ground state.", "Its volume ends 6% smaller than in the measured structure from which it began. The calculation leaves out thermal and zero-point expansion."]}, "run_times": {"this_property": ["r²SCAN+rVV10 single point with electric field gradients (62 atoms, 60 k-points): 46 s on 16 vCPUs (Intel Xeon).", "r²SCAN+rVV10 single point (62 atoms, 60 k-points): 66 s on 16 vCPUs (Intel Xeon).", "Together these used 30 vCPU-minutes."]}}